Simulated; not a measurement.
{"formula": "YSbS3", "space_group": "P2_1/m", "property": "orbital make-up of the electronic states", "method": {"name": "r²SCAN+rVV10, with Löwdin's projections of the states", "program": "our DFT code", "known_error": "In our tests on 61 crystals, our DFT code and VASP agreed within 0.05 eV on a centre and 1 point on a share nine times in ten, but another choice of orbitals often changes a share by 10 to 60% of itself, and typically moves a centre by 0.1 eV, or by 0.3 for an early metal's d and 0.7 for a metal's p."}, "notes": ["Our DFT code projects the states on free atoms' orbitals, made orthogonal by Löwdin's method, and our own script averages over energy, so counts and shares are approximate.", "A shell's centre is the mean energy of the middle 80% of its filled states, over all its element's atoms, and its marks are the means around their 10% and 90% points. Its count includes its share of the bonds, so a formally empty shell has one too.", "Energies are from the valence-band top, and states are counted down to −17 eV. A shell may have gaps between its marks, so its centre is a mean and needn't be a level. Weight in a distant band can pull a mark far out, and the centre too.", "The shares of the highest filled and the lowest empty state are means over any states that are degenerate with them. Those within 0.3 eV can differ, since a flatter band nearby can outweigh that state.", "The rest of the states lies in shells that aren't named, such as most elements' outer s, or in no orbital, as between the atoms. Most metals' empty p shells aren't projected on, so their neighbours' counts and shares take in part of that weight.", "The d shell of Y is wide enough to take in part of the neighbours' states, so its weight in the filled states can be too high.", "These states are calculated without spin–orbit coupling, which would split Sb 5p.", "The remaining notes are on the crystal's structure and ground state.", "Without spin–orbit coupling, a narrow gap in r²SCAN+rVV10 of a compound of Sb, Te, Hg or Tl can be too wide as well as too narrow."], "caution": "The crystal's structure or ground state is in some doubt; see the notes after the results.", "structure": {"cell": {"a": 7.529, "b": 3.992, "c": 7.664, "beta": 94.54}, "sites": [["Y", "2e", 0.0853, 0.25, 0.241], ["Sb", "2e", 0.4096, 0.25, 0.8234], ["S", "2e", 0.1298, 0.25, 0.6258], ["S", "2e", 0.462, 0.25, 0.3345], ["S", "2e", 0.8115, 0.25, 0.9727]], "relaxed_in": "r²SCAN+rVV10", "starting_structure": "a calculated one from the Alexandria database"}, "values": {"filled_shells": {"Y 4d": {"electrons_per_atom": 1.7, "centre_eV": null, "lower_mark_eV": null, "upper_mark_eV": -1.4}, "Sb 5s": {"electrons_per_atom": 1.8, "centre_eV": -8.44, "lower_mark_eV": -13.8, "upper_mark_eV": -1.4}, "Sb 5p": {"electrons_per_atom": 2.4, "centre_eV": null, "lower_mark_eV": null, "upper_mark_eV": -1.6}, "S 3p": {"electrons_per_atom": 4.7, "centre_eV": -2.78, "lower_mark_eV": -5.2, "upper_mark_eV": -1.1}}, "shares_within_0.3_eV_of_the_valence_band_top_percent": {"S 3p": 74, "Sb 5s": 9, "Sb 5p": 8, "Y 4d": 6, "the rest": 3}, "shares_within_0.3_eV_of_the_conduction_band_bottom_percent": {"Sb 5p": 45, "S 3p": 22, "Y 4d": 13, "Sb 5s": 5, "the rest": 14}, "shares_of_the_highest_filled_state_percent": {"S 3p": 80, "Sb 5s": 11, "Sb 5p": 4, "Y 4d": 2, "the rest": 2}, "shares_of_the_lowest_empty_state_percent": {"Sb 5p": 39, "S 3p": 28, "Y 4d": 16, "Sb 5s": 6, "the rest": 12}}, "ground_state": {"method": "r²SCAN+rVV10", "program": "our DFT code", "energy_above_hull_meV_per_atom": 32, "magnetic_order": "none"}, "notes_on_the_results": {"notes": ["Part of Y 4d lies far down, among the s bands, which pull its lower mark down to −12.5 eV, and can pull its centre too, which comes out at −4.03 eV, so neither is given as a value.", "Part of Sb 5p lies far down, among the s bands, which pull its lower mark down to −12.6 eV, and can pull its centre too, which comes out at −4.90 eV, so neither is given as a value.", "The remaining notes are on the crystal's structure and ground state.", "The crystal's relaxation moved far from the starting structure.", "The crystal's strongest bonds, judged by their lengths, formed layers before its relaxation, and now form a three-dimensional network."]}, "run_times": {"this_property": ["Our DFT code, r²SCAN+rVV10 single point with density of states (10 atoms, 112 k-points, 896-point k-mesh for the density of states): 25 s on 16 vCPUs (AMD EPYC)."]}}